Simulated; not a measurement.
{"formula": "Hf2FeNi9", "space_group": "P4/mmm", "property": "magnetic moments under pressure", "method": {"name": "r²SCAN, from cells of slightly less and more volume with the shape and atoms relaxed, at 0 K", "program": "dft", "known_error": "In our tests of r²SCAN on three strongly magnetic metals, the net moment's fall with pressure was within 12% of the measured one in two of them, but three times too small in YFe₂, and in 29 crystals whose d ln m/d ln V was 1 or more, another meta-GGA found no magnetic order in half, and typically differed by a factor of two in the rest."}, "notes": ["The values leave out spin–orbit coupling.", "The remaining notes are on the crystal's structure and ground state.", "r²SCAN puts the magnetic metals Cr, Fe and Co too low in energy beside many of their compounds, so one that has been made can seem unstable, most of all where that element is among its competing phases.", "r²SCAN can give a metal moments that are too large, or that the real one lacks, and can choose the wrong order."], "caution": "The crystal's structure or ground state is in some doubt; see the notes after the results.", "structure": {"cell": {"a": 3.648, "c": 10.847}, "sites": [["Hf", "2g", 0, 0, 0.3266], ["Fe", "1a", 0, 0, 0], ["Ni", "1c", 0.5, 0.5, 0], ["Ni", "2e", 0, 0.5, 0.5], ["Ni", "2h", 0.5, 0.5, 0.3287], ["Ni", "4i", 0, 0.5, 0.1537]], "relaxed_in": "r²SCAN", "starting_structure": "a calculated one from the Alexandria database"}, "values": {"log_moment_slope_with_log_volume": 0.55, "hydrostatic_bulk_modulus_GPa": 201}, "ground_state": {"method": "r²SCAN", "program": "dft", "energy_above_hull_meV_per_atom": 40, "magnetic_order": "ferromagnetic", "kind_of_order_is_decided_in_this_method": false}, "notes_on_the_results": {"notes": ["With 2% less and more volume (steps of 0.02 in ln V), and the shape and atoms relaxed, in the same magnetic order, the pressure changes by +4.21 and −3.84 GPa, which is a bulk modulus of 201 GPa. Each 1% of volume changes a by 0.34% and c by 0.33%.", "The integral of the spin density's size, which is 0.56 μB per atom, changes by −1.10% when squeezed and by +1.11% when stretched, so d ln m/d ln V is 0.55. The net moment changes by −0.020 and +0.020 μB per formula unit.", "The remaining notes are on the crystal's structure and ground state.", "The magnetic order is undecided, since the lowest states are too close to rank with confidence."]}, "run_times": {"this_property": ["r²SCAN relaxation in a fixed cell, 5 runs (12 atoms, 588 k-points, spin-polarised): from 13 s (1 step) to 34 s (4 steps) on 16 vCPUs (AMD EPYC), summing to 2.0 min."]}}